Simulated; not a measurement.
{"series": "Loss of SH from MMe3(SH) as a radical, in the gas", "what_changes": "the central atom, M", "about": "These values are gathered from the members' own records, and the series may have further members that aren't given here. A pair of members is compared in the methods that have both. The methods disagree on it if two put it in opposite orders, each by more than any stated margin, and it's otherwise too close to tell if one is within that margin. Signs are counted likewise. A percentage is null where the mean size is within the margin. Agreement between methods doesn't show that they're right.", "quantities": [{"quantity": "the reaction's enthalpy at 298 K, in kJ/mol", "methods_and_checks": ["Single points, in Gaussian bases, on PBE0-D3(BJ) structures, with shared vibrational and spin–orbit terms. CCSD(T) is in a triple-zeta basis, with MP2's correction to quadruple zeta. A member may never have been made. The check that follows covers only the members that are marked as within it. On 36 measured main-group bond enthalpies (nearly all to H, halogens or alkyls, and none of them to Ga or In), ωB97M-V is off by a mean of 10 kJ/mol (3.1%), and passes the marks that were set beforehand."], "members": [{"member": "SiMe3(SH)", "ωB97M-V": 402.8, "PBE0-D3(BJ)": 385.8, "r²SCAN-D4": 379.2, "ωB97M(2)": 399.4, "CCSD(T)": 391.3}, {"member": "GeMe3(SH)", "ωB97M-V": 348.4, "PBE0-D3(BJ)": 346.0, "r²SCAN-D4": 338.9, "ωB97M(2)": 354.0, "CCSD(T)": 349.1}, {"member": "SnMe3(SH)", "ωB97M-V": 325.0, "PBE0-D3(BJ)": 321.8, "r²SCAN-D4": 314.1, "ωB97M(2)": 328.3, "CCSD(T)": 323.5}], "agreement": {"margin": 4.0, "all methods": {"on_each_member's_sign": {"agree": 3, "disagree": 0}, "on_each_pair's_order": {"agree": 3, "disagree": 0}}, "PBE0-D3(BJ) against ωB97M-V": {"on_each_member's_sign": {"agree": 3, "disagree": 0}, "on_each_pair's_order": {"agree": 3, "disagree": 0}, "mean_difference": -7.53, "mean_absolute_difference_as_percent_of_the_mean_size": 2.1, "mean_absolute_difference_in_changes_between_members_as_percent_of_their_mean_size": 18.8}, "r²SCAN-D4 against ωB97M-V": {"on_each_member's_sign": {"agree": 3, "disagree": 0}, "on_each_pair's_order": {"agree": 3, "disagree": 0}, "mean_difference": -14.7, "mean_absolute_difference_as_percent_of_the_mean_size": 4.1, "mean_absolute_difference_in_changes_between_members_as_percent_of_their_mean_size": 18.1}, "ωB97M(2) against ωB97M-V": {"on_each_member's_sign": {"agree": 3, "disagree": 0}, "on_each_pair's_order": {"agree": 3, "disagree": 0}, "mean_difference": 1.83, "mean_absolute_difference_as_percent_of_the_mean_size": 1.1, "mean_absolute_difference_in_changes_between_members_as_percent_of_their_mean_size": 11.6}, "CCSD(T) against ωB97M-V": {"on_each_member's_sign": {"agree": 3, "disagree": 0}, "on_each_pair's_order": {"agree": 3, "disagree": 0}, "mean_difference": -4.1, "mean_absolute_difference_as_percent_of_the_mean_size": 1.3, "mean_absolute_difference_in_changes_between_members_as_percent_of_their_mean_size": 15.7}}}, {"quantity": "the length of the bond that breaks, in Å", "methods_and_checks": ["Relaxed in PBE0-D3(BJ), in the DFT code. On 33 measured gas-phase bond lengths, PBE0-D3(BJ) is off by a mean of 0.009 Å (0.5%), and passes the marks that were set beforehand."], "members": [{"member": "SiMe3(SH)", "PBE0-D3(BJ)": 2.159}, {"member": "GeMe3(SH)", "PBE0-D3(BJ)": 2.242}, {"member": "SnMe3(SH)", "PBE0-D3(BJ)": 2.427}]}]}